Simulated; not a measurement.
{"formula": "NaNO2", "space_group": "Imm2", "property": "the electronic and static permittivities, Born charges and optical vibrations at Γ", "method": {"name": "the dielectric response, starting from the crystal as relaxed in revPBE", "program": "our DFT code", "run_in": "revPBE", "as_run": ["Our DFT code calculated the response to a field and the vibrations at Γ by perturbation theory in revPBE, for the relaxed crystal."], "by_quantity": ["birefringence: revPBE, of the electrons alone, at long wavelengths; in size", "refractive index: revPBE, of the electrons alone, at long wavelengths"], "in_general": "Perturbation theory gives the electronic permittivity and, except in most magnets, the Born charges. Where it can't take the ground state's functional, another stands in. Harmonic vibrations give the ions' part. Against measurements, r²SCAN's electronic permittivity was typically 5% off (HSE06's 2%), at worst 31% high or 66% low, and the top frequency 3%. Across 120 crystals, r²SCAN's static permittivity was typically 4% off below 20, and 21% above. Our DFT code gives the electrons' response and force constants. A repeat uses VASP. Our own scripts take slopes where runs give only forces or Berry phases, impose symmetry and sum rules, find the modes, and apply Gonze and Lee's formulas."}, "notes": ["Our DFT code calculated the response to a field and the vibrations at Γ by perturbation theory in revPBE, for the relaxed crystal."], "structure": {"cell": {"a": 3.821, "b": 5.578, "c": 5.737}, "sites": [["Na", "2a", 0, 0, 0], ["N", "2a", 0, 0, 0.4636], ["O", "4d", 0, 0.1918, 0.5835]], "relaxed_in": "revPBE", "starting_structure": "a measured one from the Crystallography Open Database"}, "values": {"electronic_permittivity": 2.09, "static_permittivity": 6.5, "refractive_index": 1.446, "birefringence": 0.275, "lowest_optical_vibration_at_Γ_in_cm⁻¹": 103, "highest_vibration_at_Γ_without_the_longitudinal_shift_in_cm⁻¹": 1300, "highest_vibration_at_Γ_with_the_longitudinal_shift_in_cm⁻¹": 1302}, "notes_on_the_results": {"notes": ["Electronic permittivity ε∞, with the ions held: 1.73 along a, 2.53 along b and 2.01 along c, with a mean of 2.09. Well below the gap and above the vibrations, the mean gives a refractive index of 1.446, and the birefringence is 0.275.", "Born charges in e, as means over directions: Na +1.13, N +0.84 (principal values −0.15, +0.11 and +2.55), O −0.98 (principal values −2.02, −0.48 and −0.45). For a shift and a field along c they are +1.11, +0.11 and −0.61.", "Static permittivity, with the ions free and the cell held: 6.91 along a, 8.31 along b and 4.27 along c, with a mean of 6.50. Of the 4.41 that the ions add to the mean, 1.69 comes from the vibration at 104 cm⁻¹ (kinetic energy 66% Na, 18% N and 17% O), 1.64 from that at 132 cm⁻¹ (62% Na, 25% O and 13% N) and 0.75 from that at 172 cm⁻¹ (67% Na and 24% O). The polar vibrations' mean frequency, weighted by what each adds and taken over inverse squares, is 125 cm⁻¹.", "Optical vibrations at Γ, without the longitudinal shift, in cm⁻¹: 103, 104*, 132*, 154*, 172*, 247*, 800*, 1176*, 1300*. Those marked * are infrared-active. The lowest one's kinetic energy is 100% O, and the highest one's 53% N and 47% O. With the field that a long polar wave brings, the highest frequency in any direction is 1302 cm⁻¹."]}, "run_times": {"this_calculation": ["Our DFT code, revPBE DFPT Γ-point phonons, permittivity and Born charges with their ground state (4 atoms, 256 k-points, 512-point k-mesh for the field's response in a reduced basis): 37 s on 4 vCPUs (AMD EPYC)."]}}